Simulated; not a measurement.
{"formula": "CePa2O7", "space_group": "R-3m", "property": "spin–orbit splittings at the band edges", "method": {"name": "r²SCAN with spin–orbit coupling", "program": "dft", "known_error": "In our tests on 11 semiconductors with no atom heavier than tellurium, r²SCAN's split-off energies were typically 5% under the measured ones (in Carrier and Wei, arXiv:cond-mat/0403409), while its gaps are usually too narrow, and its spin splittings have had only one test against measurement (Sakano et al., arXiv:1205.3005)."}, "notes": ["The bands, and so the gap, were made self-consistent with spin–orbit coupling, with no atom moved.", "The crystal has an inversion, which with time reversal keeps every level twofold, so no band's spins are split.", "Coordinates of k are in the reciprocal axes of the conventional cell.", "The remaining notes are on the crystal's structure and ground state.", "Few compounds of Pa have been made, so a missing competing phase is likelier than usual.", "Where empty 5f levels set the gap, that in r²SCAN can be far narrower than a hybrid functional's, and we haven't tested it against measurement.", "With spin–orbit coupling a gap in r²SCAN is usually too narrow, so it needn't be nearer the real one than the gap without."], "structure": {"cell": {"a": 3.866, "c": 31.362}, "sites": [["Ce", "3a", 0, 0, 0], ["Pa", "6c", 0, 0, 0.4334], ["O", "3b", 0, 0, 0.5], ["O", "6c", 0, 0, 0.0737], ["O", "6c", 0, 0, 0.2212], ["O", "6c", 0, 0, 0.3588]], "relaxed_in": "r²SCAN", "starting_structure": "a calculated one from the Alexandria database"}, "values": {"r²SCAN_gap_without_the_coupling_eV": 1.65, "r²SCAN_gap_with_the_coupling_eV": 1.5, "valence_top_at": "near k = (0.3, 0.01, 0.89)", "conduction_bottom_at": "zone-boundary point k = (0.5, 0, 0.5)", "valence_spin_splitting_meV": 0, "valence_spin_splitting_coefficient_α_eV_Å": 0, "conduction_spin_splitting_meV": 0, "conduction_spin_splitting_coefficient_α_eV_Å": 0}, "ground_state": {"method": "r²SCAN", "program": "dft", "energy_above_hull_meV_per_atom": 0, "magnetic_order": "none"}, "notes_on_the_results": {"notes": ["Without the coupling, neither edge is a threefold level that lies clear of the other bands, so no split-off energy is given."]}, "run_times": {"this_property": ["r²SCAN+SOC single point with band energies (10 atoms, 100 k-points, with a search for the band edges over many further k-points): 13 s on 16 vCPUs (Intel Xeon)."]}}